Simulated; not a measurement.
{"formula": "LiNbO3", "space_group": "R3c", "property": "a dopant's or impurity's charge states, levels and formation energy", "of": {"defect": "In on Li's site"}, "series": ["Guests on Li's site in LiNbO3 (R3c)", "In on Li's site in different crystals"], "results": {"r²SCAN": {"method": {"name": "r²SCAN supercell at one k-point, searched from several starting structures in PBEsol, corrected for its size, and set against HSE06's band edges, with the energies of the states that are stable or nearly so from a larger supercell of 190 atoms", "program": "VASP 6.6.1 for the supercells and the alignment of the band edges, and our DFT code for the host's permittivities, gap in HSE06 and competing phases, with our own scripts for the search, the relaxations and the size correction", "known_error": "As it's run here, against 16 measured levels of s and p elements on a site (12 in Si or Ge), this method was 0.09 eV off on average, or 7% of the gap (34% at worst), where guessing mid-gap is 31% off. That passed our mark. It gave no value for 2 more. The tests of the method as it's run here weren't blind: the calculation, and our rules for which values count, were refined after results on those cases had been seen, though nothing was fitted to them. Formation energies were checked only for 8 interstitial 3d metals in Si, and were 0.43 eV (16%) from measured ones on average, and mostly too low.", "formation_energies": "They are VASP's, all lowered by 0.18 eV, which is our DFT code's difference from it on single points at a charge of +2, each with its own elements. That is because VASP's PAW files here are lighter."}, "values": {"host_band_gap_in_HSE06_eV": 5.03, "stable_charges": [2, 1], "further_charges_may_be_stable": true, "transition_levels": [{"charges": "+2/+1", "above_valence_band_eV": null, "below_conduction_band_eV": null}], "formation_energy_with_fermi_level_at_valence_band_top_eV": {"+2": -6.84, "+1": null}, "formation_energy_with_fermi_level_in_mid_gap_eV": -1.81, "growth_for_these_energies": {"favours_the_defect": "most", "chemical_potentials_from_elements_at_0_K_eV": {"In": 0.0, "Li": -2.17}, "in_equilibrium_with": ["elemental In", "solid InNbO₄ from the Materials Project", "solid LiNb₃O₈ from the Materials Project"]}, "unpaired_electrons": {"+2": 0, "+1": 1}}, "bader_charges": {"method": "Bader's partition of r²SCAN's density in our DFT code, on VASP's structures and spins, in units of e. They are usually much smaller than formal charges.", "by_the_cell's_charge": {"+2": {"guest": 2.0, "atom_that_it_replaces": 0.91, "nearest_neighbours": [{"element": "O", "count": 6, "mean_charge": -1.28, "in_the_perfect_crystal": -1.26}]}}}, "second_code": {"method": "Our DFT code repeated the stable states in r²SCAN as single points on VASP's structures and spins, with its own PAW files and its own energies of the elements. It then searched each for a lower electronic state, with the spin free and the atoms held. The structures, the band edges, any change in a larger supercell and any hydrogen-like estimate are taken from the first calculation, so those aren't checked. For a localised carrier only the closed shell at its structure was repeated, since its energy is taken from that.", "formation_energy_from_the_elements_in_mid_gap": {"dft_eV": 0.35, "difference_as_percent": -33.5}, "search_by_charge": {"+2": "It found no state more than 0.05 eV lower."}}}, "HSE06": {"method": {"name": "HSE06 supercell at one k-point, with the atoms relaxed from where r²SCAN left them after a search in PBEsol, and corrected for its size, with r²SCAN's changes of energy in a larger supercell of 190 atoms", "program": "Our DFT code, after the semilocal runs in VASP 6.6.1, with our own scripts for the search, the relaxations and the size correction", "known_error": "As it's run here, against 18 measured levels of s and p elements on a site (13 in Si or Ge), this method was 0.08 eV off on average, or 9% of the gap (36% at worst), and mostly too high, where guessing mid-gap is 32% off. That passed our mark. The tests of the method as it's run here weren't blind: the calculation, and our rules for which values count, were refined after results on those cases had been seen, though nothing was fitted to them."}, "values": {"host_band_gap_eV": 5.13, "stable_charges": [2, 1, 0], "further_charges_may_be_stable": true, "transition_levels": [{"charges": "+2/+1", "above_valence_band_eV": 4.53, "below_conduction_band_eV": 0.6}, {"charges": "+1/0", "above_valence_band_eV": null, "below_conduction_band_eV": null}], "capture_of_a_carrier": {"charge_before": 1, "captures": "hole", "zero_phonon_line_eV": 4.53, "relaxation_energy_eV": 0.58, "mean_phonon_energy_meV": 81, "huang_rhys_factor": 7.2, "classical_barrier_to_nonradiative_capture_eV": 6.69, "emission_peak_if_radiative_eV": 3.95, "emission_width_at_300_K_eV": 0.53}}}, "DD-RSH-CAM": {"method": {"name": "DD-RSH-CAM supercell at one k-point, with the atoms relaxed from where r²SCAN left them after a search in PBEsol, and corrected for its size, with r²SCAN's changes of energy in a larger supercell of 190 atoms", "program": "Our DFT code, after the semilocal runs in VASP 6.6.1, with our own scripts for the search, the relaxations and the size correction", "known_error": "As it's run here, against 16 measured levels of s and p elements on a site (13 in Si or Ge), this method was 0.10 eV off on average, or 10% of the gap (42% at worst), and mostly too high, where guessing mid-gap is 31% off. That passed our mark. It gave no value for 2 more. The tests of the method as it's run here weren't blind: the calculation, and our rules for which values count, were refined after results on those cases had been seen, though nothing was fitted to them."}, "values": {"host_band_gap_eV": 6.19, "stable_charges": [2, 1, 0], "further_charges_may_be_stable": true, "transition_levels": [{"charges": "+2/+1", "above_valence_band_eV": 5.13, "below_conduction_band_eV": 1.06}, {"charges": "+1/0", "above_valence_band_eV": null, "below_conduction_band_eV": null}], "capture_of_a_carrier": {"charge_before": 1, "captures": "hole", "zero_phonon_line_eV": 5.13, "relaxation_energy_eV": 0.84, "mean_phonon_energy_meV": 95, "huang_rhys_factor": 8.8, "classical_barrier_to_nonradiative_capture_eV": 5.48, "emission_peak_if_radiative_eV": 4.29, "emission_width_at_300_K_eV": 0.68}}}}, "formation_energy_from_the_elements_in_mid_gap": {"about": "The guest comes from its element at 0 K, and any atom that it replaces returns to its own, so no compound limits their chemical potentials. The Fermi level is in the middle of HSE06's gap, and each method has its own lowest charge there. The elements have r²SCAN's structures and magnetic orders in each method, but for weak moments and moves worth under 0.05 eV, and any change that r²SCAN found in a larger supercell is added in each. Unless it's noted otherwise, the r²SCAN and rev-vdW-DF2 values are VASP's, shifted by our DFT code's difference from it on single points in r²SCAN. The HSE06 value comes from the same code and supercells as its levels, with no dispersion forces. The rev-vdW-DF2 value comes from single points in VASP on r²SCAN's structures and spins, at each charge within 0.5 eV of the lowest in r²SCAN. HSE06's and rev-vdW-DF2's formation energies haven't been checked against measurements.", "r²SCAN": {"program": "VASP, shifted towards our DFT code", "charge": 2, "energy_eV": 0.35}, "HSE06": {"program": "our DFT code", "charge": 2, "energy_eV": 0.52, "by_charge_with_fermi_level_at_valence_band_top_eV": {"+2": -4.61, "+1": -0.08}}, "rev-vdW-DF2": {"program": "VASP, shifted towards our DFT code", "charge": 2, "energy_eV": 0.86}, "agreement": {"on_the_sign": "they agree", "spread_eV": 0.51, "spread_as_percent_of_the_mean_size": 88}}, "explaining_quantities": {"about": "These are for the first supercell, and the charges that came out stable, except those whose energy is only an estimate. Each functional relaxes from the last one's structure, and stops once it's predicted to gain under 8 meV more (16 in r²SCAN, after its first step), so distances may be a few hundredths of an Å off its own minimum, or still the last one's. One k-point can split bonds that should be equal, by as much as 6% for a soft centre in a narrow gap, and so a splitting of that size doesn't show a real distortion. A guest's move off its site may be false too. Orbitals are Kohn–Sham ones at the supercell's one k-point, which misses the band edges, and count from that functional's own valence-band top with no correction for the cell's charge, so they aren't transition levels. The nearest atoms needn't all be bonded.", "host_band_edges_on_r²SCAN's_structure_with_the_mean_potentials_aligned": {"r²SCAN": {"valence_band_top_eV": 0.0, "conduction_band_bottom_eV": 3.94}, "HSE06": {"valence_band_top_eV": -0.71, "conduction_band_bottom_eV": 4.32}}, "host_static_permittivity_in_r²SCAN_principal_values": [24.3, 39.6, 39.6], "r²SCAN": {"moments_and_shares": "within VASP's atomic spheres", "nearest_atoms_of_the_replaced_atom_Å": {"O": [2.03, 2.03, 2.03, 2.23, 2.23, 2.23]}, "by_charge": {"+2": {"nearest_atoms_Å": {"O": [2.07, 2.07, 2.08, 2.24, 2.24, 2.24]}, "guest_off_its_site_Å": 0.11, "largest_move_of_a_host_atom_Å": 0.14, "the_cell's_moment_μB": 0, "highest_filled_orbital": {"eV": -0.07, "percent_on_the_guest": 1}, "lowest_empty_orbital": {"eV": 3.78, "percent_on_the_guest": 0}}, "+1": {"is_settled": false, "nearest_atoms_Å": {"O": [2.07, 2.08, 2.09, 2.22, 2.23, 2.25]}, "guest_off_its_site_Å": 0.08, "largest_move_of_a_host_atom_Å": 0.17, "percent_of_the_trapped_carrier_on_the_guest": 0}}}, "HSE06": {"moments_and_shares": "Hirshfeld's and Voronoi's, in our DFT code", "nearest_atoms_of_the_replaced_atom_Å": {"O": [2.06, 2.06, 2.06, 2.24, 2.25, 2.25]}, "by_charge": {"+2": {"nearest_atoms_Å": {"O": [2.08, 2.08, 2.08, 2.24, 2.24, 2.24]}, "guest_off_its_site_Å": 0.07, "largest_move_of_a_host_atom_Å": 0.13, "the_cell's_moment_μB": 0, "highest_filled_orbital": {"eV": -0.07, "percent_on_the_guest": 0}, "lowest_empty_orbital": {"eV": 5.07, "percent_on_the_guest": 0}}, "+1": {"nearest_atoms_Å": {"O": [2.09, 2.1, 2.1, 2.22, 2.22, 2.25]}, "guest_off_its_site_Å": 0.04, "largest_move_of_a_host_atom_Å": 0.18, "the_cell's_moment_μB": 1, "moment_on_the_guest_μB": 0.0, "highest_filled_orbital": {"eV": 4.05, "percent_on_the_guest": 0}, "lowest_empty_orbital": {"eV": 5.1, "percent_on_the_guest": 0}}}}, "DD-RSH-CAM": {"moments_and_shares": "Hirshfeld's and Voronoi's, in our DFT code", "nearest_atoms_of_the_replaced_atom_Å": {"O": [2.08, 2.08, 2.08, 2.25, 2.26, 2.26]}, "by_charge": {"+2": {"nearest_atoms_Å": {"O": [2.09, 2.09, 2.09, 2.22, 2.23, 2.23]}, "guest_off_its_site_Å": 0.06, "largest_move_of_a_host_atom_Å": 0.12, "the_cell's_moment_μB": 0, "highest_filled_orbital": {"eV": -0.06, "percent_on_the_guest": 0}, "lowest_empty_orbital": {"eV": 6.14, "percent_on_the_guest": 0}}, "+1": {"nearest_atoms_Å": {"O": [2.08, 2.08, 2.09, 2.19, 2.2, 2.23]}, "guest_off_its_site_Å": 0.03, "largest_move_of_a_host_atom_Å": 0.19, "the_cell's_moment_μB": 1, "moment_on_the_guest_μB": 0.0, "highest_filled_orbital": {"eV": 3.93, "percent_on_the_guest": 0}, "lowest_empty_orbital": {"eV": 6.22, "percent_on_the_guest": 0}}}}}, "structure": {"host": {"relaxed_in": "r²SCAN", "relaxed_by": "our DFT code", "cell": {"a": 5.138, "c": 13.884}, "sites": [["Li", "6a", 0, 0, 0], ["Nb", "6a", 0, 0, 0.2181], ["O", "18b", 0.0448, 0.3435, 0.2812]], "starting_structure": "a measured one from the Crystallography Open Database"}, "defect_in_r²SCAN": {"supercell_vectors_Å": [[-5.138, -8.899, 0.0], [-10.275, 0.0, 0.0], [-5.138, -2.966, -9.256]], "the_16_nearest_atoms_from_the_guest_by_charge_Å": {"+2": [["O", 1.95, 0.07, -0.7], ["O", -1.04, 1.65, -0.7], ["O", -0.92, -1.73, -0.7], ["O", 0.93, 1.26, 1.6], ["O", 0.63, -1.43, 1.61], ["O", -1.56, 0.17, 1.61], ["Nb", 0.0, 0.01, 3.16], ["Nb", -0.03, -3.1, 0.8], ["Nb", -2.67, 1.58, 0.8], ["Nb", 2.7, 1.53, 0.8], ["O", 1.58, -2.83, -0.61], ["O", 1.65, 2.79, -0.61], ["O", -3.24, 0.05, -0.62], ["O", 0.99, -1.35, -2.92], ["O", 0.67, 1.53, -2.91], ["O", -1.66, -0.19, -2.92]], "+1, not settled": [["O", 1.93, 0.09, -0.72], ["O", -0.95, -1.7, -0.72], ["O", -1.04, 1.66, -0.72], ["O", 0.6, -1.41, 1.61], ["O", 0.92, 1.28, 1.58], ["O", -1.58, 0.19, 1.58], ["Nb", 0.01, -0.01, 3.11], ["Nb", -0.03, -3.12, 0.72], ["Nb", 2.71, 1.53, 0.75], ["Nb", -2.68, 1.6, 0.77], ["O", 1.56, -2.77, -0.63], ["O", 1.63, 2.81, -0.63], ["O", -3.26, 0.06, -0.65], ["O", 0.97, -1.33, -2.95], ["O", 0.67, 1.55, -2.95], ["O", -1.68, -0.18, -2.96]]}}}, "notes": {"on all the methods": ["Charges from +2 to 0 were calculated, in a supercell of 80 atoms whose images lie 10.3 Å apart. There, at one mean-value k-point, away from Γ, VASP relaxed 20 defect structures with PBEsol, and then, with r²SCAN, the best at each charge that the defect held. A relaxation stops, often at its first step in the second functional, once it is predicted to gain under 4 meV more in the first or 8 meV in the second (16 after its first step), and that gain is counted. One that runs out of steps may have up to 50 meV left. The size correction (after Kumagai and Oba) uses a static permittivity of 24 to 40 by axis. Of the structures in PBEsol, 8 began from random distortions, at charges of +2 and +1. Where PBEsol left other forms near the best there, the lowest few were relaxed in r²SCAN too. That stage found no clearly lower state that is counted.", "Only the nearest neighbours are listed, so longer bonds may be left out.", "Every value leaves out spin–orbit coupling, which in r²SCAN narrows the host's gap by 0.04 eV (1%).", "The host was relaxed with its symmetry kept. On a coarser k-mesh that both codes took, VASP's gap with the supercell's PAW files differs from our DFT code's in HSE06 by −0.108 eV (−2.2%), and in DD-RSH-CAM by −0.125 eV (−2.1%). The conduction-band bottom is set by our DFT code's gap, so depths below it from VASP's cells would change by as much against VASP's own.", "DD-RSH-CAM's share of exact exchange comes from the electronic permittivity in r²SCAN, and wasn't made self-consistent. Fitted to the screening in the random-phase approximation on r²SCAN's bands, its inverse range is 1.40 Å⁻¹.", "The search can still miss a lower structure. In 91 settled defects of a random sample, twelve further random starting structures at each charge that they held lowered the least energy at some Fermi level by over 0.1 eV in 11, in r²SCAN's first supercell. The median of those falls was 0.4 eV (17% of the gap), and the largest 1.9 eV. Counting unstable charges too, 27 of 424 states fell by over 0.1 eV. This record's values include no such further random structures.", "To scale any error here, 0.1 eV is 2% of this crystal's gap in HSE06. The tests and other runs of ours that the methods' notes cite mostly used earlier builds of the programs."], "on r²SCAN": ["Aligned by the mean electrostatic potential, HSE06's valence-band top lies 0.71 eV below r²SCAN's, and its conduction-band bottom 0.38 eV above r²SCAN's, whose gap is 3.94 eV with the supercell's settings. Unless it is said below, a deep level stays put while those edges move, so its depth changes by that edge's shift.", "With r²SCAN, VASP also relaxed the states that are stable or nearly so in a larger supercell, of 190 atoms whose images lie 13.7 Å apart, and corrected them likewise. That changed their energies by +0.06 eV at +2, +0.12 eV at +1 and +0.07 eV at +1 with the electron trapped. The results include those changes, while the structures are the first cell's. Any other charge takes the change of the nearest one that was repeated without a trapped carrier. Counting from the valence-band top, the first cell alone gave (+2/+1) at 4.37 eV; (+1/0) not settled. Not all of that is settled.", "It isn't known whether the defect can turn negative.", "At a charge of +2, it has 6 O at 2.07 to 2.24 Å, where Li had 6 O at 2.05 to 2.24 Å. At a charge of +1 the defect has the localised electron. 30% of its orbital is on one Nb, with 49% in all on four more Nb, up to 5.4 Å away. The first Nb's 6 bonds to O, of 1.92 to 2.10 Å, change by between −0.04 and +0.06 Å.", "The following capture's numbers are only for information, and aren't settled, since the energy of one of its two charges isn't. At a charge of +1 the defect can capture a hole from the valence-band top, which frees 4.37 eV. The atoms then move, by 1.4 amu^½ Å in mass-weighted distance, and give 0.70 eV to phonons, so the emission peaks at 3.67 eV. That relaxation includes its change of +0.18 eV from the first supercell to the larger one in r²SCAN. Of the first supercell's 0.52 eV, 0.32 eV is the correction for the cell's size, mostly for the ions' polarisation beyond it. The motion and its forces are only those within the cell. By the forces that set off that motion, the phonons' mean energy is 69 meV, and so the Huang–Rhys factor is 10. That makes the band 0.52 eV wide at half its height in the cold, and 0.55 eV at 300 K. The two states' parabolas cross 4.9 eV up, which is the classical barrier to capture without light. Any error in HSE06's gap passes into these energies.", "At a charge of +1 the electron is loosely trapped. In our tests such ones came out up to 1.1 eV deeper than in HSE06, so that charge's energy and levels aren't settled. Whether a charge more negative than +1 is stable isn't known, since that turns on an energy that this method can't give.", "These numbers aren't settled, and are only for information. With the Fermi level at the valence-band top, the formation energy came out at −2.48 eV at a charge of +1 and 2.54 eV or less at 0. A bound isn't a run's energy, but that of the next charge with a weakly bound carrier added. A localised carrier's energy is from an orbital of the distorted cell without it, and moves with its band edge from r²SCAN to HSE06. Counted from the valence-band top, the runs put the level (+2/+1) at 4.37 eV.", "O₂ is taken as no richer than at 1000 K and 1 bar, and all else is at 0 K. With the Fermi level less than 3.42 eV above the valence-band top its energy is below zero, so it would form until it had pushed the Fermi level back.", "In such a compound of Nb, HSE06's gap may be too wide as well as too narrow, and the levels' depths err with it. The edges' error also passes into the formation energies of charged states, and of those with a shallow or localised carrier.", "The chemical potentials rest on energies at 0 K in r²SCAN, by our DFT code, of the elements, the host and any competing phases, each relaxed within its symmetry and searched for lower magnetic states in small cells. Those phases were picked from lists of known and predicted crystals by earlier calculations and learned potentials' estimates, so one may have been missed. Unmeasured cells that seem to be only the host with a little of the guest weren't counted."], "on HSE06": ["Our DFT code then relaxed the perfect cell and three of the defect's structures in HSE06, on the same lattice. The perfect cell's atoms moved by up to 0.06 Å, which gained 0.96 eV, and the defect's structures were given the same moves beforehand. The valence-band top and the gap of 5.13 eV are HSE06's by our DFT code for the crystal's own cell, whose atoms were relaxed likewise, but on a k-mesh and with its symmetry kept. That widened the gap by 0.10 eV.", "At each structure's end our DFT code searched for a lower electronic state, with the net spin free. The atoms were held in that search, so it can miss a state that is lower only once they have moved. For the states that count it found none more than 0.03 eV lower.", "With r²SCAN, VASP also relaxed the states that are stable or nearly so in a larger supercell, of 190 atoms whose images lie 13.7 Å apart, and corrected them likewise. That changed their energies by +0.06 eV at +2 and +0.07 eV at +1. HSE06 wasn't run in that cell, and its energies at those charges are given the same changes. Any other charge takes the change of the nearest one that was repeated without a trapped carrier. Where its own electron is spread and not trapped, that state takes the change of the one without it.", "As the Fermi level rises through the gap, the defect's charge goes from +2 to +1, then 0. (+2/+1) lies 4.53 eV above the valence-band top and 0.60 eV below the conduction-band bottom. (+1/0) isn't settled: at a charge of 0, a further electron may well be held like the one before it, but this method can't show by how much. It isn't known whether the defect can turn negative.", "Counting from the valence-band top, the study from r²SCAN's energies, in HSE06's gap of 5.03 eV on r²SCAN's structure, has (+2/+1) at 4.37 eV; (+1/0) not settled. That study's energy at a charge of +1 isn't plain r²SCAN's, whose self-interaction tends to spread a carrier. The trapped electron's energy is taken from its orbital, as calculated in the same structure without that carrier. Not all of that study's levels are settled.", "At a charge of +2, it has 6 O at 2.08 to 2.24 Å, where Li had 6 O at 2.09 to 2.26 Å. At a charge of +1, with one unpaired electron and 48% of the atoms' spin on one Nb, it has 6 O at 2.09 to 2.25 Å, where Li had 6 O at 2.09 to 2.26 Å.", "The defect's own relaxation in HSE06 gained 0.05 eV at +2 and 0.10 eV at +1. With self-interaction taken out, the study in r²SCAN traps an electron 0.66 eV from the conduction-band bottom, at a charge of +1. Methods can differ by half an eV or more on such a carrier, even on one structure.", "At a charge of +1 the defect can capture a hole from the valence-band top, which frees 4.53 eV. The atoms then move, by 1.6 amu^½ Å in mass-weighted distance, and give 0.58 eV to phonons, so the emission peaks at 3.95 eV. Of that relaxation, 0.21 eV is the correction for the cell's size, mostly for the ions' polarisation beyond it. The motion and its forces are only those within the cell. By the forces that set off that motion, the phonons' mean energy is 81 meV, and so the Huang–Rhys factor is 7.2. That makes the band 0.51 eV wide at half its height in the cold, and 0.53 eV at 300 K. The two states' parabolas cross 6.7 eV up, which is the classical barrier to capture without light. Any error in HSE06's gap passes into these energies. Stiff modes rule the phonons' mean energy, so the Huang–Rhys factor is a lower bound. This hybrid's light, as it's calculated here, wasn't checked against measurement.", "In such a compound of Nb, HSE06's gap may be too wide as well as too narrow, and the levels' depths err with it."], "on DD-RSH-CAM": ["Our DFT code then relaxed the perfect cell and three of the defect's structures in DD-RSH-CAM, on the same lattice. The perfect cell's atoms moved by up to 0.08 Å, which gained 1.75 eV, and the defect's structures were given the same moves beforehand. The valence-band top and the gap of 6.19 eV are DD-RSH-CAM's by our DFT code for the crystal's own cell, whose atoms were relaxed likewise, but on a k-mesh and with its symmetry kept. That widened the gap by 0.16 eV. DD-RSH-CAM's share of exact exchange falls from 100% at short range to 20% at long range, which is the inverse of the crystal's electronic permittivity, and is half way between at 0.3 Å. Where a band edge is made of d levels whose shell isn't full, DD-RSH-CAM's gap can be far too wide: by 1 to 3 eV in the monoxides from MnO to NiO (Liu et al., 2020, J. Phys.: Condens. Matter 32, 015502). In our tests it is 0.7 eV too wide in TiO₂, whose shell is empty, and in LiCoO₂, whose cobalt has no moment, it is 6.5 eV where HSE06 gives 4.2.", "At each structure's end our DFT code searched for a lower electronic state, with the net spin free. The atoms were held in that search, so it can miss a state that is lower only once they have moved. For the states that count it found none more than 0.03 eV lower.", "With r²SCAN, VASP also relaxed the states that are stable or nearly so in a larger supercell, of 190 atoms whose images lie 13.7 Å apart, and corrected them likewise. That changed their energies by +0.06 eV at +2 and +0.07 eV at +1. DD-RSH-CAM wasn't run in that cell, and its energies at those charges are given the same changes. Any other charge takes the change of the nearest one that was repeated without a trapped carrier. Where its own electron is spread and not trapped, that state takes the change of the one without it.", "As the Fermi level rises through the gap, the defect's charge goes from +2 to +1, then 0. (+2/+1) lies 5.13 eV above the valence-band top and 1.06 eV below the conduction-band bottom. (+1/0) isn't settled: at a charge of 0, a further electron may well be held like the one before it, but this method can't show by how much. It isn't known whether the defect can turn negative.", "Counting from the valence-band top, the study from r²SCAN's energies, in HSE06's gap of 5.0 eV, has (+2/+1) at 4.37 eV; (+1/0) not settled. That puts (+2/+1) 0.66 eV below HSE06's conduction-band bottom. That study's energy at a charge of +1 isn't plain r²SCAN's, whose self-interaction tends to spread a carrier. The trapped electron's energy is taken from its orbital, as calculated in the same structure without that carrier. Not all of that study's levels are settled.", "At a charge of +2, it has 6 O at 2.09 to 2.23 Å, where Li had 6 O at 2.10 to 2.27 Å. At a charge of +1, with one unpaired electron and 68% of the atoms' spin on one Nb, it has 6 O at 2.08 to 2.23 Å, where Li had 6 O at 2.10 to 2.27 Å.", "The defect's own relaxation in DD-RSH-CAM gained 0.12 eV at +2 and 0.30 eV at +1. With self-interaction taken out, the study in r²SCAN traps an electron 0.66 eV from the conduction-band bottom, at a charge of +1. Methods can differ by half an eV or more on such a carrier, even on one structure.", "At a charge of +1 the defect can capture a hole from the valence-band top, which frees 5.13 eV. The atoms then move, by 1.6 amu^½ Å in mass-weighted distance, and give 0.84 eV to phonons, so the emission peaks at 4.29 eV. Of that relaxation, 0.18 eV is the correction for the cell's size, mostly for the ions' polarisation beyond it. The motion and its forces are only those within the cell. By the forces that set off that motion, the phonons' mean energy is 95 meV, and so the Huang–Rhys factor is 8.8. That makes the band 0.66 eV wide at half its height in the cold, and 0.68 eV at 300 K. The two states' parabolas cross 5.5 eV up, which is the classical barrier to capture without light. Any error in DD-RSH-CAM's gap passes into these energies. Stiff modes rule the phonons' mean energy, so the Huang–Rhys factor is a lower bound. This hybrid's light, as it's calculated here, wasn't checked against measurement."]}, "run_times": ["HSE06 single point, with a search for lower states, in our DFT code (80 atoms): 359 s on 8 vCPUs (AMD EPYC).", "HSE06 relaxation, with a search for lower states, in our DFT code (80 atoms): 281 s on 8 vCPUs (AMD EPYC).", "HSE06 band edges of the host in our DFT code (10 atoms): 14 s on 16 vCPUs (AMD EPYC).", "HSE06 relaxation of the host's own cell in our DFT code (10 atoms): 31 s on 8 vCPUs (AMD EPYC).", "HSE06 band edges of the host in our DFT code (10 atoms): 104 s on 8 vCPUs (Intel Xeon).", "HSE06 relaxation, with a search for lower states, in our DFT code, 3 runs (80 atoms): 20 to 31 s each on one H200.", "DD-RSH-CAM single point, with a search for lower states, in our DFT code (80 atoms): 384 s on 8 vCPUs (AMD EPYC).", "DD-RSH-CAM relaxation, with a search for lower states, in our DFT code (80 atoms): 386 s on 8 vCPUs (AMD EPYC).", "DD-RSH-CAM band edges of the host in our DFT code (10 atoms): 30 s on 16 vCPUs (AMD EPYC).", "DD-RSH-CAM relaxation of the host's own cell in our DFT code (10 atoms): 57 s on 8 vCPUs (AMD EPYC).", "DD-RSH-CAM band edges of the host in our DFT code (10 atoms): 84 s on 8 vCPUs (Intel Xeon).", "DD-RSH-CAM relaxation, with a search for lower states, in our DFT code, 3 runs (80 atoms): 36 to 75 s each on one H200.", "HSE06 single point, with a search for lower states, in our DFT code (80 atoms): 11 s on one H200.", "DD-RSH-CAM single point, with a search for lower states, in our DFT code (80 atoms): 19 s on one H200.", "HSE06 single point of a reference in our DFT code, 2 runs (1 atoms): 10 to 26 s each on 8 vCPUs (AMD EPYC).", "r²SCAN single point, with a search for lower states, in our DFT code, 3 runs (80 atoms): 29 to 39 s each on 8 vCPUs (AMD EPYC).", "r²SCAN single point of a reference in our DFT code, 2 runs (1 atoms): 3 to 4 s each on 8 vCPUs (AMD EPYC)."]}